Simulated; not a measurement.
{"formula": "MnCo3Sb12", "space_group": "R-3", "property": "plasma frequency and Fermi velocity", "method": {"name": "r²SCAN", "program": "The DFT code and BoltzTraP2 26.3.1", "known_error": "In our tests on 28 metals, its plasma frequencies missed the measured ones by 13% in the median and were mostly too high, most of all in the magnets Fe and FeSn, at 1.7 and 2.6 times the measured."}, "notes": ["BoltzTraP2 interpolated the bands from 682 irreducible k-points. The sums over the Fermi surface are at 300 K, without spin–orbit coupling. The plasma frequency is Drude's, unscreened. All electrons are taken to have one mean free path λ, which isn't calculated. Correlations that make electrons heavier are left out.", "These are the figures of the magnetic order that is given, and can change much with that order.", "The remaining notes are on the crystal's structure and ground state.", "r²SCAN puts the magnetic metals Cr, Fe and Co too low in energy beside many of their compounds, so one that has been made can seem unstable, most of all where that element is among its competing phases.", "r²SCAN can give a metal moments that are too large, or that the real one lacks, and can choose the wrong order."], "values": {"plasma_frequency_eV": 1.66, "rms_fermi_velocity_1e5_m_per_s": 3.87, "resistivity_times_mean_free_path_1e-16_ohm_m2": 75.4, "lowest_plasma_frequency_eV": 1.46, "highest_plasma_frequency_eV": 1.75, "resistivity_times_mean_free_path_along_best_axis_1e-16_ohm_m2": 68.8, "resistivity_times_mean_free_path_along_worst_axis_1e-16_ohm_m2": 93.5, "spin_polarisation_of_current_percent": -99}, "structure": {"cell": {"a": 12.988, "c": 7.876}, "sites": [["Mn", "3a", 0, 0, 0], ["Co", "9e", 0.5, 0, 0], ["Sb", "18f", 0.0063, 0.1765, 0.8258], ["Sb", "18f", 0.0577, 0.7837, 0.6165]], "relaxed_in": "r²SCAN", "starting_structure": "a guess, made by putting other elements into another crystal's structure, and relaxing or resizing it with learned potentials"}, "ground_state": {"method": "r²SCAN", "program": "dft", "energy_above_hull_meV_per_atom": 29, "magnetic_order": "ferrimagnetic"}, "notes_on_the_results": {"notes": ["The plasma frequency is 1.75 eV in the ab plane and 1.46 along c, with a root mean square of 1.66.", "The resistivity times λ is 68.8 × 10⁻¹⁶ Ω m² in the ab plane and 93.5 along c, with a harmonic mean of 75.4.", "The mean plasma frequency is 0.10 eV for the majority spin and 1.66 eV for the minority spin, which add in squares. In these sums the two spins have 0.00 and 0.17 states per eV and atom. With one relaxation time, the current's spin polarisation is 99%, in favour of the minority spin."]}, "run_times": {"this_property": ["r²SCAN single point with band energies, 8 runs (16 atoms, 256 k-points, spin-polarised): from 39 s (bands at 40 k-points) to 2.0 min (bands at 320 k-points) on 16 vCPUs (AMD EPYC), summing to 11 min.", "BoltzTraP2, band interpolation and Boltzmann transport, 4 runs (16 atoms, 12 bands): from 3 s (40 irreducible k-points) to 5 s (682 irreducible k-points) on 4 vCPUs, summing to 15 s.", "Together these used 3.0 vCPU-hours."]}}